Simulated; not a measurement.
{"formula": "Cs2IrBrCl5", "space_group": "I4mm", "property": "electric field gradients and quadrupole couplings", "method": {"name": "r²SCAN+rVV10", "program": "dft", "known_error": "These runs use the DFT code's usual PAW data, as the ground state did."}, "notes": ["The gradients are for atoms at rest. Vzz is the tensor's principal value of largest size. A coupling is the size of eQVzz/h, for the isotope's tabulated quadrupole moment Q (Stone, IAEA, INDC(NDS)-0833, 2021). A site's number counts its element's sites in the structure's order.", "Spin–orbit coupling is left out, which can move the gradients at and beside Ir. In our tests it moved some heavy elements' by next to nothing, and Bi's in Bi₂Se₃ by over half.", "The gradient at Ir depends on how its open d shell is filled, which spin–orbit coupling, left out here, can change. In our tests on four salts of Fe with nearly degenerate d orbitals, the splittings were mostly 1.6 to 3 times too large.", "The remaining notes are on the crystal's structure and ground state.", "Without a U, the gap in r²SCAN+rVV10 of a compound with moments on an open d shell can be several times too narrow.", "The magnetic orders were compared without spin–orbit coupling, which is strong on Ir, and can change which is lowest.", "r²SCAN+rVV10 can choose the wrong magnetic order, or give one to a crystal that really has none."], "caution": "The crystal's structure or ground state is in some doubt; see the notes after the results.", "structure": {"cell": {"a": 7.3, "c": 9.933}, "sites": [["Cs", "4b", 0, 0.5, 0], ["Ir", "2a", 0, 0, 0.2494], ["Br", "2a", 0, 0, 0.001], ["Cl", "2a", 0, 0, 0.4848], ["Cl", "8c", 0.2266, 0.2266, 0.2498]], "relaxed_in": "r²SCAN+rVV10", "starting_structure": "a calculated one from the Alexandria database"}, "values": {"sites": {"Cs": {"Vzz_1e21_V_per_m2": 1.66, "asymmetry": 0.68, "isotope": "133Cs", "quadrupole_coupling_size_MHz": 0.137, "highest_NQR_line_MHz": 0.028}, "Ir": {"Vzz_1e21_V_per_m2": 34.5, "asymmetry": 0.4, "Vzz_axis": "at 51° to its shortest bond (to Cl)", "isotope": "191Ir", "quadrupole_coupling_size_MHz": 681, "highest_NQR_line_MHz": 350}, "Br": {"Vzz_1e21_V_per_m2": 44.3, "asymmetry": 0.29, "isotope": "79Br", "quadrupole_coupling_size_MHz": 331, "highest_NQR_line_MHz": 168}, "Cl1": {"Vzz_1e21_V_per_m2": 21.0, "asymmetry": 0.27, "isotope": "35Cl", "quadrupole_coupling_size_MHz": 41.4, "highest_NQR_line_MHz": 21.0}, "Cl2": {"Vzz_1e21_V_per_m2": 21.3, "asymmetry": 0.2, "isotope": "35Cl", "quadrupole_coupling_size_MHz": 42.0, "highest_NQR_line_MHz": 21.2}}}, "ground_state": {"method": "r²SCAN+rVV10", "program": "dft", "energy_above_hull_meV_per_atom": null, "magnetic_order": "antiferromagnetic", "kind_of_order_is_decided_in_this_method": false}, "notes_on_the_results": {"notes": ["The gradient at Ir is less sure than the known error says.", "The gradients are those of the magnetic state, whose order, uneven filling of the orbitals or slight distortion can give a site a gradient or an asymmetry that the structure's symmetry forbids. Where it makes a site's atoms differ, the largest is given. Vzz runs from +1.16 to +1.66 at Cs. An NQR line leaves out the hyperfine field of that order, which would split it.", "The remaining notes are on the crystal's structure and ground state.", "The magnetic order is undecided, since the lowest states are too close to rank with confidence.", "In its magnetic order, a distortion strains the crystal by up to 0.4%, which is averaged out in the structure that is given.", "We don't give the energy above the hull and the band gap with spin–orbit coupling, which are in doubt."]}, "run_times": {"this_property": ["r²SCAN+rVV10 single point with electric field gradients (18 atoms, 128 k-points, spin-polarised): 42 s on 16 vCPUs (Intel Xeon)."]}}